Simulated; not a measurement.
{"formula": "BaMgBe2(BO3)2F2", "space_group": "P-3c1", "property": "band gap", "method": {"name": "HSE06, without phonons or spin–orbit coupling, but for the values that name the coupling", "program": "dft"}, "structure": {"cell": {"a": 4.589, "c": 15.375}, "sites": [["Ba", "2a", 0, 0, 0.25], ["Mg", "2b", 0, 0, 0], ["Be", "4d", "1/3", "2/3", 0.1118], ["B", "4d", "1/3", "2/3", 0.4144], ["O", "12g", 0.0265, 0.3733, 0.4147], ["F", "4d", "1/3", "2/3", 0.217]], "relaxed_in": "r²SCAN", "starting_structure": "a calculated one from the Open Quantum Materials Database"}, "values": {"band_gap_eV": 8.24, "gap_type": "direct", "valence_top_at": "Γ", "conduction_bottom_at": "Γ", "least_direct_gap_eV": 8.24, "band_gap_with_spin_orbit_eV": 8.23}, "ground_state": {"method": "r²SCAN", "program": "dft", "energy_above_hull_meV_per_atom": 0, "band_gap_eV": 7.18, "magnetic_order": "none"}, "notes_on_the_results": {"notes": ["The gap with spin–orbit coupling is HSE06's, less the 0.01 eV that the coupling takes from the gap in r²SCAN on this structure."], "on_the_method": {"known_error": "In our tests on 19 crystals other than halides to which it gave over 6 eV, HSE06 missed the measured gap, mostly an edge of absorption, by 0.65 eV on average, and was usually too narrow."}}, "run_times": {"this_property": ["HSE06 single point with band energies (28 atoms, 36 k-points, bands at 4 k-points): 31 s on 16 vCPUs (AMD EPYC).", "r²SCAN+SOC single point with band energies (28 atoms, 36 k-points, with a search for the band edges over many further k-points): 14 s on 16 vCPUs (AMD EPYC).", "Together these used 12 vCPU-minutes.", "Of these, the runs added for a study of the band edges with spin–orbit coupling (methods run: r²SCAN+SOC) used 3.7 vCPU-minutes.", "A calculation may also rest on runs that weren't added for it."]}}